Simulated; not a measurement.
{"formula": "CsSbSe2", "space_group": "P2_1/c", "property": "band gap under pressure", "method": {"name": "r²SCAN+rVV10, from cells of slightly less and more volume with the shape and atoms relaxed, at 0 K", "program": "dft", "known_error": "In our tests of r²SCAN on nine mostly stiff crystals without moments, the gap's dE/d ln V was on average 1.0 eV from the measured one and its dE/dP 7 meV per GPa, though a soft crystal's error per GPa can be many times that."}, "notes": ["The slopes leave out spin–orbit coupling, which can change them.", "The remaining notes are on the crystal's structure and ground state.", "A measured crystal that otherwise matches it is reported with a distortion to a lower symmetry, which the calculated one lacks.", "The gap in r²SCAN+rVV10 is typically 20 to 30% too narrow, by our tests."], "caution": "Some of these results are doubtful; see the notes after them.", "values": {"gap_slope_with_pressure_meV_per_GPa": 19.6, "gap_slope_with_log_volume_eV": -0.35, "least_direct_gap_slope_with_log_volume_eV": -1.68, "hydrostatic_bulk_modulus_GPa": 17.7}, "structure": {"cell": {"a": 7.571, "b": 10.191, "c": 7.477, "beta": 102.74}, "sites": [["Cs", "4e", 0.1655, 0.0614, 0.2881], ["Sb", "4e", 0.4096, 0.6692, 0.369], ["Se", "4e", 0.1724, 0.7476, 0.5453], ["Se", "4e", 0.3233, 0.07, 0.7964]], "relaxed_in": "r²SCAN+rVV10", "starting_structure": "a calculated one from the Materials Project"}, "ground_state": {"method": "r²SCAN+rVV10", "program": "dft", "energy_above_hull_meV_per_atom": 0, "band_gap_eV": 1.54, "band_gap_with_spin_orbit_eV": 1.51, "magnetic_order": "none"}, "notes_on_the_results": {"notes": ["With 2% less and more volume (steps of 0.02 in ln V), and the shape and atoms relaxed, the pressure changes by +0.37 and −0.33 GPa, which is a bulk modulus of 17.7 GPa. Each 1% of volume changes a by 0.69%, b by 0.21% and c by 0.05%, and the angles too.", "The r²SCAN+rVV10 gap changes by +8 meV when squeezed and by −6 meV when stretched, so dE/d ln V is −0.35 eV and dE/dP is 19.6 meV per GPa.", "The least direct gap changes by +34 meV when squeezed and by −33 meV when stretched, so its dE/d ln V is −1.68 eV and its dE/dP is 95.1 meV per GPa.", "A slope of under 1 eV in the volume is within the method's error, so even its sign is unsure."]}, "run_times": {"this_property": ["r²SCAN+rVV10 relaxation in a fixed cell, 9 runs (16 atoms, 72 k-points): from 13 s (4 steps) to 82 s (6 steps) on 16 vCPUs, summing to 5.6 min.", "r²SCAN+rVV10 single point with band energies, 3 runs (16 atoms): from 7 s (16 k-points, bands at 42 k-points) to 42 s (20 k-points, bands at 75 k-points) on 16 vCPUs, summing to 64 s.", "Together these used 1.8 vCPU-hours."]}}